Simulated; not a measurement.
{"material": "CdS₀.₃₇₅Se₀.₆₂₅/In₀.₈₁₂₅Al₀.₁₈₇₅As on InAs(110)", "family": "junctions between semiconductors of different families", "design": {"substrate": "InAs", "face": "110", "first": "CdS0.375Se0.625", "second": "In0.8125Al0.1875As"}, "junction": "CdS₀.₃₇₅Se₀.₆₂₅/In₀.₈₁₂₅Al₀.₁₈₇₅As on InAs(110)", "substrate": "InAs", "face": "110", "method": "VASP. Each layer is strained to the substrate's lattice and relaxed in r²SCAN+rVV10. Its band edges are HSE06's, plus the shift that spin–orbit coupling gives the valence edge in r²SCAN. A superlattice of the two, relaxed in r²SCAN, lines them up. An alloy's conduction edge is the centre of its lowest unfolded valley. Its valence edge comes from the centre of its cell's three top levels, split again by the standard three-band formula, with its parents' calculated splitting under this strain and the cell's own strength of spin–orbit coupling.", "check_against_measurements": {"summary": "Against 14 measured junctions between families, the barrier for holes missed by 0.38 eV on average and by up to 0.75. Ten have germanium or its tin alloy as one side, six of them from one laboratory, and all ten steps came out too large in size. Only two join a III–V to a II–VI, and both came out about 0.2 eV too small. The other two, with silicon and copper chloride, came out 0.6 eV too small, and silicon-rich layers were left out of these rules after that was seen. Ten were measured on (001), where the offset depends on the interface's make-up, and all were calculated on (110). Barriers for electrons missed by 0.34 on average, their changes were no better than predicting none, and the gaps weren't scored.", "properties": {"barrier for holes": {"bar": "missed, with values 0.38 eV off on average against a bar of 0.34, though its error in a change is 0.17 where predicting no change has 0.49", "least_change_taken_as_resolved": "0.65 eV"}}, "failed": {"barrier for electrons": "an error in a change of 0.34 eV, against a bar of 0.17 and 0.33 for predicting no change"}}, "limits": "The atoms are at rest and the interfaces abrupt. Each layer is taken as coherent and uniform, whether or not it could be grown so. This method's gaps are mostly too small, by up to about 0.3 eV in cubic III–V compounds, 0.5 in cubic II–VI ones and 0.9 in ZnO, so it can close a narrow gap that is really open. Real interfaces between families mix and dope each other, which is left out. Against the centre of the top levels in cells of 256 atoms, in r²SCAN without spin–orbit coupling, an alloy's valence edge was mostly within 0.04 eV, but up to 0.12 too low in alloys of very unlike anions, whose highest, partly localised level lay up to 0.18 above it. The small cell also mixes the valleys, so the conduction edge can lie 0.3 eV above the cell's lowest level, and is then uncertain by about 0.1.", "definition": "A barrier is the step in energy that a carrier meets in passing from the first layer into the second, as the mean of the superlattice's two interfaces. For electrons it is the second layer's conduction edge less the first's, and for holes the first layer's valence edge less the second's.", "barriers_eV": {"HSE06": {"electrons": -0.076, "holes": -0.908}, "HSE06 with spin–orbit coupling": {"electrons": -0.076, "holes": -0.914}}, "alignment_as_calculated": "of type I, with both carriers in the second layer, though its smaller barrier is near enough to zero for the method's error to change the type", "first_layer": {"material": "CdS0.375Se0.625", "cell": "one special quasirandom structure of 32 atoms", "unstrained_a_by_Vegards_law_A": 6.021, "mean_strain_in_plane_percent": 1.08, "strain_along_growth_axis_percent": -1.16, "mean_tensile_stress_in_plane_GPa": 0.9, "mean_bond_lengths_A": {"Cd–S": 2.561, "Cd–Se": 2.651}, "band_gap_eV": {"HSE06": 1.591, "HSE06 with spin–orbit coupling": 1.527}, "HSE06_valleys_above_conduction_edge_eV": {"Γ": [0.0], "L": [1.84, 1.84, 1.97, 1.97], "X": [2.45, 2.45, 2.44], "Δ": [2.55, 2.55, 2.53]}, "splitting_of_top_two_valence_bands_from_its_parents_under_this_strain_eV": 0.068, "small_cells_own_highest_level_above_the_valence_edge_eV": 0.005, "structure_before_relaxing": {"cell_A": [[8.607, 0.0, 0.0], [0.0, 12.172, 0.0], [0.0, 0.0, 8.46]], "symbols": ["Cd", "S", "Cd", "S", "Cd", "Se", "Cd", "S", "Cd", "Se", "Cd", "Se", "Cd", "Se", "Cd", "S", "Cd", "S", "Cd", "Se", "Cd", "Se", "Cd", "S", "Cd", "Se", "Cd", "Se", "Cd", "Se", "Cd", "Se"], "positions_A": [[0.0, 0.0, 1.058], [0.0, 1.522, 3.173], [2.152, 3.043, 3.173], [2.152, 4.564, 1.058], [0.0, 0.0, 5.288], [0.0, 1.522, 7.403], [2.152, 3.043, 7.403], [2.152, 4.564, 5.288], [0.0, 6.086, 1.058], [0.0, 7.608, 3.173], [2.152, 9.129, 3.173], [2.152, 10.65, 1.058], [0.0, 6.086, 5.288], [0.0, 7.608, 7.403], [2.152, 9.129, 7.403], [2.152, 10.65, 5.288], [4.303, 0.0, 1.058], [4.303, 1.522, 3.173], [6.455, 3.043, 3.173], [6.455, 4.564, 1.058], [4.303, 0.0, 5.288], [4.303, 1.522, 7.403], [6.455, 3.043, 7.403], [6.455, 4.564, 5.288], [4.303, 6.086, 1.058], [4.303, 7.608, 3.173], [6.455, 9.129, 3.173], [6.455, 10.65, 1.058], [4.303, 6.086, 5.288], [4.303, 7.608, 7.403], [6.455, 9.129, 7.403], [6.455, 10.65, 5.288]]}, "structure_after_relaxing": {"cell_A": [[8.607, 0.0, 0.0], [0.0, 12.172, 0.0], [0.0, 0.0, 8.416]], "symbols": ["Cd", "S", "Cd", "S", "Cd", "Se", "Cd", "S", "Cd", "Se", "Cd", "Se", "Cd", "Se", "Cd", "S", "Cd", "S", "Cd", "Se", "Cd", "Se", "Cd", "S", "Cd", "Se", "Cd", "Se", "Cd", "Se", "Cd", "Se"], "positions_A": [[0.002, 0.079, 1.117], [0.021, 1.581, 3.181], [2.152, 3.025, 3.162], [2.152, 4.533, 1.083], [0.065, 0.008, 5.199], [0.022, 1.567, 7.343], [2.152, 3.138, 7.362], [2.152, 4.542, 5.232], [0.067, 6.014, 1.056], [0.022, 7.584, 3.178], [2.152, 9.155, 3.218], [2.152, 10.698, 1.065], [-0.0, 5.942, 5.253], [0.023, 7.584, 7.34], [2.152, 9.18, 7.298], [2.152, 10.703, 5.243], [4.302, 0.079, 1.117], [4.283, 1.581, 3.181], [6.455, 2.956, 3.217], [6.455, 4.545, 1.081], [4.238, 0.008, 5.199], [4.281, 1.567, 7.343], [6.455, 3.069, 7.302], [6.455, 4.544, 5.228], [4.236, 6.014, 1.056], [4.281, 7.584, 3.178], [6.455, 9.085, 3.158], [6.455, 10.703, 1.066], [4.304, 5.942, 5.253], [4.281, 7.584, 7.34], [6.455, 9.109, 7.361], [6.455, 10.709, 5.245]]}}, "second_layer": {"material": "In0.8125Al0.1875As", "cell": "one special quasirandom structure of 32 atoms", "unstrained_a_by_Vegards_law_A": 6.007, "mean_strain_in_plane_percent": 1.32, "strain_along_growth_axis_percent": -0.96, "mean_tensile_stress_in_plane_GPa": 1.7, "mean_bond_lengths_A": {"Al–As": 2.494, "In–As": 2.646}, "band_gap_eV": {"HSE06": 0.606, "HSE06 with spin–orbit coupling": 0.537}, "HSE06_valleys_above_conduction_edge_eV": {"Γ": [0.0], "L": [0.93, 0.93, 1.12, 1.12], "X": [1.48, 1.45, 1.38], "Δ": [1.52, 1.52, 1.5]}, "splitting_of_top_two_valence_bands_from_its_parents_under_this_strain_eV": 0.107, "small_cells_own_highest_level_above_the_valence_edge_eV": 0.009, "structure_before_relaxing": {"cell_A": [[8.607, 0.0, 0.0], [0.0, 12.172, 0.0], [0.0, 0.0, 8.429]], "symbols": ["In", "As", "In", "As", "In", "As", "In", "As", "In", "As", "In", "As", "In", "As", "In", "As", "In", "As", "In", "As", "Al", "As", "Al", "As", "In", "As", "In", "As", "Al", "As", "In", "As"], "positions_A": [[0.0, 0.0, 1.054], [0.0, 1.522, 3.161], [2.152, 3.043, 3.161], [2.152, 4.564, 1.054], [0.0, 0.0, 5.268], [0.0, 1.522, 7.375], [2.152, 3.043, 7.375], [2.152, 4.564, 5.268], [0.0, 6.086, 1.054], [0.0, 7.608, 3.161], [2.152, 9.129, 3.161], [2.152, 10.65, 1.054], [0.0, 6.086, 5.268], [0.0, 7.608, 7.375], [2.152, 9.129, 7.375], [2.152, 10.65, 5.268], [4.303, 0.0, 1.054], [4.303, 1.522, 3.161], [6.455, 3.043, 3.161], [6.455, 4.564, 1.054], [4.303, 0.0, 5.268], [4.303, 1.522, 7.375], [6.455, 3.043, 7.375], [6.455, 4.564, 5.268], [4.303, 6.086, 1.054], [4.303, 7.608, 3.161], [6.455, 9.129, 3.161], [6.455, 10.65, 1.054], [4.303, 6.086, 5.268], [4.303, 7.608, 7.375], [6.455, 9.129, 7.375], [6.455, 10.65, 5.268]]}, "structure_after_relaxing": {"cell_A": [[8.607, 0.0, 0.0], [0.0, 12.172, 0.0], [0.0, 0.0, 8.414]], "symbols": ["In", "As", "In", "As", "In", "As", "In", "As", "In", "As", "In", "As", "In", "As", "In", "As", "In", "As", "In", "As", "Al", "As", "Al", "As", "In", "As", "In", "As", "Al", "As", "In", "As"], "positions_A": [[-0.018, 0.02, 1.026], [0.003, 1.559, 3.163], [2.191, 3.031, 3.196], [2.157, 4.547, 1.053], [-0.015, 0.017, 5.279], [-0.103, 1.65, 7.347], [2.186, 3.029, 7.325], [2.254, 4.664, 5.261], [-0.024, 6.047, 1.035], [-0.007, 7.617, 3.165], [2.192, 9.12, 3.196], [2.16, 10.662, 1.043], [-0.02, 6.047, 5.274], [-0.0, 7.644, 7.352], [2.19, 9.123, 7.326], [2.257, 10.78, 5.272], [4.32, 0.012, 1.03], [4.305, 1.442, 3.253], [6.419, 3.032, 3.191], [6.442, 4.457, 0.954], [4.322, 0.024, 5.278], [4.406, 1.534, 7.262], [6.42, 3.039, 7.326], [6.351, 4.574, 5.358], [4.322, 6.042, 1.038], [4.316, 7.5, 3.256], [6.419, 9.112, 3.195], [6.447, 10.634, 1.052], [4.32, 6.051, 5.277], [4.304, 7.525, 7.263], [6.417, 9.117, 7.323], [6.351, 10.753, 5.259]]}}, "superlattice_before_relaxing": {"cell_A": [[8.607, 0.0, 0.0], [0.0, 12.172, 0.0], [0.0, 0.0, 33.66]], "symbols": ["Cd", "S", "Cd", "S", "Cd", "Se", "Cd", "S", "Cd", "Se", "Cd", "Se", "Cd", "Se", "Cd", "S", "Cd", "S", "Cd", "Se", "Cd", "Se", "Cd", "S", "Cd", "Se", "Cd", "Se", "Cd", "Se", "Cd", "Se", "Cd", "S", "Cd", "S", "Cd", "Se", "Cd", "S", "Cd", "Se", "Cd", "Se", "Cd", "Se", "Cd", "S", "Cd", "S", "Cd", "Se", "Cd", "Se", "Cd", "S", "Cd", "Se", "Cd", "Se", "Cd", "Se", "Cd", "Se", "In", "As", "In", "As", "In", "As", "In", "As", "In", "As", "In", "As", "In", "As", "In", "As", "In", "As", "In", "As", "Al", "As", "Al", "As", "In", "As", "In", "As", "Al", "As", "In", "As", "In", "As", "In", "As", "In", "As", "In", "As", "In", "As", "In", "As", "In", "As", "In", "As", "In", "As", "In", "As", "Al", "As", "Al", "As", "In", "As", "In", "As", "Al", "As", "In", "As"], "positions_A": [[0.002, 0.079, 1.117], [0.021, 1.581, 3.181], [2.152, 3.025, 3.162], [2.152, 4.533, 1.083], [0.065, 0.008, 5.199], [0.022, 1.567, 7.343], [2.152, 3.138, 7.362], [2.152, 4.542, 5.232], [0.067, 6.014, 1.056], [0.022, 7.584, 3.178], [2.152, 9.155, 3.218], [2.152, 10.698, 1.065], [8.607, 5.942, 5.253], [0.023, 7.584, 7.34], [2.152, 9.18, 7.298], [2.152, 10.703, 5.243], [4.302, 0.079, 1.117], [4.283, 1.581, 3.181], [6.455, 2.956, 3.217], [6.455, 4.545, 1.081], [4.238, 0.008, 5.199], [4.281, 1.567, 7.343], [6.455, 3.069, 7.302], [6.455, 4.544, 5.228], [4.236, 6.014, 1.056], [4.281, 7.584, 3.178], [6.455, 9.085, 3.158], [6.455, 10.703, 1.066], [4.304, 5.942, 5.253], [4.281, 7.584, 7.34], [6.455, 9.109, 7.361], [6.455, 10.709, 5.245], [0.002, 0.079, 9.533], [0.021, 1.581, 11.597], [2.152, 3.025, 11.578], [2.152, 4.533, 9.499], [0.065, 0.008, 13.615], [0.022, 1.567, 15.759], [2.152, 3.138, 15.779], [2.152, 4.542, 13.648], [0.067, 6.014, 9.472], [0.022, 7.584, 11.594], [2.152, 9.155, 11.634], [2.152, 10.698, 9.481], [8.607, 5.942, 13.669], [0.023, 7.584, 15.756], [2.152, 9.18, 15.714], [2.152, 10.703, 13.659], [4.302, 0.079, 9.533], [4.283, 1.581, 11.597], [6.455, 2.956, 11.633], [6.455, 4.545, 9.497], [4.238, 0.008, 13.615], [4.281, 1.567, 15.759], [6.455, 3.069, 15.718], [6.455, 4.544, 13.644], [4.236, 6.014, 9.472], [4.281, 7.584, 11.594], [6.455, 9.085, 11.574], [6.455, 10.703, 9.482], [4.304, 5.942, 13.669], [4.281, 7.584, 15.756], [6.455, 9.109, 15.777], [6.455, 10.709, 13.661], [8.589, 0.02, 17.858], [0.003, 1.559, 19.995], [2.191, 3.031, 20.028], [2.157, 4.547, 17.885], [8.592, 0.017, 22.111], [8.504, 1.65, 24.179], [2.186, 3.029, 24.157], [2.254, 4.664, 22.093], [8.583, 6.047, 17.867], [8.6, 7.617, 19.997], [2.192, 9.12, 20.028], [2.16, 10.662, 17.875], [8.587, 6.047, 22.106], [8.607, 7.644, 24.184], [2.19, 9.123, 24.158], [2.257, 10.78, 22.104], [4.32, 0.012, 17.862], [4.305, 1.442, 20.085], [6.419, 3.032, 20.023], [6.442, 4.457, 17.786], [4.322, 0.024, 22.11], [4.406, 1.534, 24.094], [6.42, 3.039, 24.158], [6.351, 4.574, 22.19], [4.322, 6.042, 17.87], [4.316, 7.5, 20.088], [6.419, 9.112, 20.027], [6.447, 10.634, 17.884], [4.32, 6.051, 22.109], [4.304, 7.525, 24.095], [6.417, 9.117, 24.155], [6.351, 10.753, 22.091], [8.589, 0.02, 26.272], [0.003, 1.559, 28.409], [2.191, 3.031, 28.442], [2.157, 4.547, 26.299], [8.592, 0.017, 30.525], [8.504, 1.65, 32.593], [2.186, 3.029, 32.571], [2.254, 4.664, 30.507], [8.583, 6.047, 26.281], [8.6, 7.617, 28.411], [2.192, 9.12, 28.442], [2.16, 10.662, 26.289], [8.587, 6.047, 30.52], [8.607, 7.644, 32.598], [2.19, 9.123, 32.572], [2.257, 10.78, 30.518], [4.32, 0.012, 26.276], [4.305, 1.442, 28.499], [6.419, 3.032, 28.437], [6.442, 4.457, 26.2], [4.322, 0.024, 30.524], [4.406, 1.534, 32.508], [6.42, 3.039, 32.572], [6.351, 4.574, 30.604], [4.322, 6.042, 26.284], [4.316, 7.5, 28.502], [6.419, 9.112, 28.441], [6.447, 10.634, 26.298], [4.32, 6.051, 30.523], [4.304, 7.525, 32.509], [6.417, 9.117, 32.57], [6.351, 10.753, 30.505]]}, "superlattice_after_relaxing": {"cell_A": [[8.607, 0.0, 0.0], [0.0, 12.172, 0.0], [0.0, 0.0, 33.66]], "symbols": ["Cd", "S", "Cd", "S", "Cd", "Se", "Cd", "S", "Cd", "Se", "Cd", "Se", "Cd", "Se", "Cd", "S", "Cd", "S", "Cd", "Se", "Cd", "Se", "Cd", "S", "Cd", "Se", "Cd", "Se", "Cd", "Se", "Cd", "Se", "Cd", "S", "Cd", "S", "Cd", "Se", "Cd", "S", "Cd", "Se", "Cd", "Se", "Cd", "Se", "Cd", "S", "Cd", "S", "Cd", "Se", "Cd", "Se", "Cd", "S", "Cd", "Se", "Cd", "Se", "Cd", "Se", "Cd", "Se", "In", "As", "In", "As", "In", "As", "In", "As", "In", "As", "In", "As", "In", "As", "In", "As", "In", "As", "In", "As", "Al", "As", "Al", "As", "In", "As", "In", "As", "Al", "As", "In", "As", "In", "As", "In", "As", "In", "As", "In", "As", "In", "As", "In", "As", "In", "As", "In", "As", "In", "As", "In", "As", "Al", "As", "Al", "As", "In", "As", "In", "As", "Al", "As", "In", "As"], "positions_A": [[-0.025, 0.109, 0.992], [0.02, 1.464, 3.179], [2.146, 2.903, 3.156], [2.153, 4.428, 1.068], [0.063, -0.124, 5.181], [0.019, 1.446, 7.318], [2.154, 3.011, 7.331], [2.152, 4.429, 5.211], [0.058, 5.955, 0.933], [0.02, 7.433, 3.145], [2.144, 9.024, 3.172], [2.154, 10.682, 1.076], [8.605, 5.825, 5.239], [0.021, 7.462, 7.325], [2.153, 9.055, 7.268], [2.15, 10.568, 5.203], [4.32, 0.111, 0.97], [4.277, 1.467, 3.155], [6.454, 2.822, 3.169], [6.433, 4.38, 0.954], [4.236, -0.12, 5.161], [4.283, 1.439, 7.309], [6.452, 2.953, 7.253], [6.452, 4.424, 5.166], [4.229, 5.97, 0.906], [4.276, 7.443, 3.117], [6.457, 8.938, 3.133], [6.445, 10.64, 1.088], [4.302, 5.832, 5.216], [4.282, 7.458, 7.314], [6.453, 8.987, 7.326], [6.452, 10.578, 5.205], [0.0, -0.046, 9.506], [0.022, 1.462, 11.568], [2.155, 2.9, 11.524], [2.153, 4.417, 9.458], [0.064, -0.121, 13.575], [0.011, 1.452, 15.731], [2.148, 3.063, 15.77], [2.156, 4.407, 13.593], [0.065, 5.894, 9.461], [0.024, 7.452, 11.594], [2.155, 9.026, 11.602], [2.153, 10.574, 9.45], [8.606, 5.794, 13.662], [0.016, 7.502, 15.72], [2.15, 9.143, 15.746], [2.156, 10.586, 13.619], [4.304, -0.043, 9.507], [4.284, 1.456, 11.577], [6.454, 2.837, 11.603], [6.454, 4.419, 9.461], [4.245, -0.113, 13.6], [4.298, 1.467, 15.759], [6.464, 3.048, 15.815], [6.455, 4.397, 13.636], [4.239, 5.898, 9.459], [4.282, 7.447, 11.6], [6.454, 8.952, 11.534], [6.455, 10.577, 9.448], [4.308, 5.802, 13.683], [4.295, 7.514, 15.745], [6.465, 9.087, 15.797], [6.456, 10.59, 13.606], [8.615, 0.004, 17.973], [0.003, 1.683, 19.996], [2.196, 3.158, 20.021], [2.158, 4.628, 17.854], [8.591, 0.149, 22.128], [8.503, 1.774, 24.202], [2.184, 3.152, 24.189], [2.254, 4.773, 22.112], [8.616, 6.121, 18.0], [8.606, 7.77, 20.045], [2.198, 9.254, 20.075], [2.16, 10.675, 17.863], [8.589, 6.162, 22.131], [8.609, 7.76, 24.207], [2.188, 9.244, 24.189], [2.259, 10.915, 22.145], [4.302, 0.0, 17.988], [4.308, 1.561, 20.112], [6.419, 3.161, 20.072], [6.454, 4.631, 17.897], [4.325, 0.154, 22.146], [4.407, 1.663, 24.125], [6.422, 3.161, 24.204], [6.351, 4.69, 22.244], [4.3, 6.115, 18.013], [4.315, 7.644, 20.158], [6.418, 9.256, 20.044], [6.454, 10.69, 17.855], [4.319, 6.165, 22.152], [4.302, 7.648, 24.126], [6.42, 9.235, 24.184], [6.352, 10.879, 22.124], [8.588, 0.141, 26.294], [0.002, 1.671, 28.435], [2.188, 3.149, 28.489], [2.157, 4.662, 26.339], [8.591, 0.141, 30.561], [8.499, 1.759, 32.621], [2.185, 3.084, 32.549], [2.249, 4.8, 30.553], [8.585, 6.164, 26.306], [8.601, 7.743, 28.426], [2.191, 9.244, 28.468], [2.159, 10.787, 26.318], [8.583, 6.193, 30.544], [8.612, 7.719, 32.664], [2.186, 9.174, 32.536], [2.255, 10.901, 30.552], [4.319, 0.134, 26.296], [4.305, 1.557, 28.517], [6.422, 3.149, 28.474], [6.442, 4.577, 26.241], [4.322, 0.145, 30.544], [4.412, 1.636, 32.506], [6.419, 3.109, 32.533], [6.352, 4.708, 30.625], [4.32, 6.159, 26.307], [4.316, 7.627, 28.509], [6.422, 9.237, 28.47], [6.445, 10.757, 26.325], [4.32, 6.184, 30.525], [4.294, 7.597, 32.528], [6.417, 9.154, 32.55], [6.352, 10.866, 30.551]]}, "run_times": ["r²SCAN+rVV10 relaxation of a strained layer in VASP, 2 runs (32 atoms): 1,475 to 2,034 s each on 16 vCPUs (AMD EPYC).", "r²SCAN and HSE06 levels of a strained layer in VASP, 2 runs (32 atoms): 1,892 to 2,398 s each on 16 vCPUs (AMD EPYC, Intel Xeon).", "r²SCAN levels of a strained layer, without and with spin–orbit coupling, in VASP, 2 runs (32 atoms): 509 to 1,066 s each on 16 vCPUs (AMD EPYC).", "r²SCAN relaxation of the superlattice in VASP (128 atoms): 4,477 s on 60 vCPUs (Intel Xeon)."]}